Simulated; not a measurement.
{"formula": "FrCoVF6", "space_group": "C2/m", "property": "Bader charges", "method": {"name": "r²SCAN+U (U = 2.3 eV on Co and 1 eV on V), with Bader's analysis of the density", "program": "our DFT code", "known_error": "In our tests on over 100 crystals, our DFT code's and VASP's mean charges of an element differed by 0.01 e in the median, and by about 0.3 e at most, in perchlorates, where our DFT code's match a calculation with all the electrons."}, "notes": ["A Bader charge is not an oxidation state: in a salt it's usually smaller, and in an alloy it also counts how the atoms share the space.", "Our own script averages the atoms' charges, and gives any maximum of the density on a bond between two like atoms of a non-metal or metalloid to those atoms.", "The values leave out spin–orbit coupling.", "The remaining notes are on the crystal's structure and ground state.", "Nearly all the compounds of Fr from which the hull is built are copies of like elements' compounds, so a missing competing phase is likelier than usual.", "In our tests on five chlorides and bromides, the gap in r²SCAN with a U was up to 1.5 eV too narrow. We have tested no fluoride, whose gap may be several eV too narrow.", "r²SCAN+U can choose the wrong magnetic order, or give one to a crystal that really has none.", "With a U, an order of the d orbitals can distort a crystal far more than it really does."], "structure": {"cell": {"a": 12.878, "b": 7.361, "c": 7.492, "beta": 125.45}, "sites": [["Fr", "4i", 0.3782, 0, 0.631], ["Co", "4e", 0.25, 0.25, 0], ["V", "2a", 0, 0, 0], ["V", "2c", 0, 0, 0.5], ["F", "4i", 0.0645, 0, 0.3144], ["F", "4i", 0.3233, 0, 0.0681], ["F", "8j", 0.1224, 0.1856, 0.0711], ["F", "8j", 0.1224, 0.1857, 0.6738]], "relaxed_in": "r²SCAN+U (U = 2.3 eV on Co and 1 eV on V)", "starting_structure": "a guess, made by putting other elements into another crystal's structure, with its cell estimated from like compounds, by learned potentials and a fit to DFT's volumes"}, "values": {"mean_charges_e": {"Fr": 0.96, "Co": 1.57, "V": 2.13, "F": -0.78}, "mean_basin_volumes_Å3": {"Fr": 41.3, "Co": 9.1, "V": 7.7, "F": 14.4}}, "ground_state": {"method": "r²SCAN+U", "program": "our DFT code", "energy_above_hull_meV_per_atom": 0, "magnetic_order": "ferrimagnetic"}, "notes_on_the_results": {"notes": ["The remaining notes are on the crystal's structure and ground state.", "The crystal's relaxation began in space group Imma with 18 atoms in the primitive cell, and didn't keep that symmetry."]}, "run_times": {"this_property": ["Our DFT code, r²SCAN+U single point with Bader charges (18 atoms, 128 k-points, spin-polarised): 51 s on 16 vCPUs (Intel Xeon)."]}}